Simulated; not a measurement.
{"formula": "CaPt2Al2", "space_group": "I4/mmm", "property": "plasma frequency and Fermi velocity", "method": {"name": "r²SCAN", "program": "The DFT code and BoltzTraP2 26.3.1", "known_error": "In our tests on 28 metals, its plasma frequencies missed the measured ones by 13% in the median and were mostly too high, most of all in the magnets Fe and FeSn, at 1.7 and 2.6 times the measured."}, "notes": ["BoltzTraP2 interpolated the bands from 187 irreducible k-points. The sums over the Fermi surface are at 300 K, without spin–orbit coupling. The plasma frequency is Drude's, unscreened. All electrons are taken to have one mean free path λ, which isn't calculated. Correlations that make electrons heavier are left out."], "structure": {"cell": {"a": 4.073, "c": 11.281}, "sites": [["Ca", "2a", 0, 0, 0], ["Pt", "4e", 0, 0, 0.3794], ["Al", "4d", 0, 0.5, 0.25]], "relaxed_in": "r²SCAN", "starting_structure": "a calculated one from the Open Quantum Materials Database"}, "values": {"plasma_frequency_eV": 5.97, "rms_fermi_velocity_1e5_m_per_s": 8.05, "resistivity_times_mean_free_path_1e-16_ohm_m2": 11.5, "lowest_plasma_frequency_eV": 4.66, "highest_plasma_frequency_eV": 6.53, "resistivity_times_mean_free_path_along_best_axis_1e-16_ohm_m2": 9.39, "resistivity_times_mean_free_path_along_worst_axis_1e-16_ohm_m2": 20.5}, "ground_state": {"method": "r²SCAN", "program": "dft", "energy_above_hull_meV_per_atom": 0, "magnetic_order": "none"}, "notes_on_the_results": {"notes": ["The plasma frequency is 6.53 eV in the ab plane and 4.66 along c, with a root mean square of 5.97. On their own k-mesh, these sums have 0.39 states per eV and atom at the Fermi level.", "The resistivity times λ is 9.39 × 10⁻¹⁶ Ω m² in the ab plane and 20.5 along c, with a harmonic mean of 11.5."]}, "run_times": {"this_property": ["r²SCAN single point with band energies, 3 runs (5 atoms, 512 k-points): from 12 s (bands at 87 k-points) to 15 s (bands at 320 k-points) on 4 vCPUs (AMD EPYC), summing to 41 s.", "BoltzTraP2, band interpolation and Boltzmann transport, 2 runs (5 atoms, 5 bands): 10 s (87 irreducible k-points) and 10 s (187 irreducible k-points) on 4 vCPUs (Intel Xeon).", "Together these used 4.1 vCPU-minutes."]}}